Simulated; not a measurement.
{"formula": "RhPtGa4", "space_group": "P4/mmm", "property": "orbital make-up of the electronic states", "method": {"name": "r²SCAN, with Löwdin's projections of the states", "program": "our DFT code", "known_error": "In our tests on 61 crystals, our DFT code and VASP agreed within 0.05 eV on a centre and 1 point on a share nine times in ten, but another choice of orbitals often changes a share by 10 to 60% of itself, and typically moves a centre by 0.1 eV, or by 0.3 for an early metal's d and 0.7 for a metal's p."}, "notes": ["Our DFT code projects the states on free atoms' orbitals, made orthogonal by Löwdin's method, and our own script averages over energy, so counts and shares are approximate.", "A shell's centre is the mean energy of the middle 80% of its filled states, over all its element's atoms, and its marks are the means around their 10% and 90% points. Its count includes its share of the bonds, so a formally empty shell has one too.", "Energies are from the Fermi level, and states are counted down to −12 eV, or −17 for Ga 4s and Ga 4p. A shell may have gaps between its marks, so its centre is a mean and needn't be a level. Weight in a distant band can pull a mark far out, and the centre too.", "Densities of states are of both spins, and are converged to about 5%, except beside narrow peaks and in dips. Those at the Fermi level are averaged over about 0.1 eV, so beside a steep edge they take in its tail.", "The rest of the states lies in shells that aren't named, such as most elements' outer s, or in no orbital, as between the atoms. Most metals' empty p shells aren't projected on, so their neighbours' counts and shares take in part of that weight.", "These states are calculated without spin–orbit coupling, which would split Pt 5d."], "structure": {"cell": {"a": 4.139, "c": 5.969}, "sites": [["Rh", "1a", 0, 0, 0], ["Pt", "1d", 0.5, 0.5, 0.5], ["Ga", "4i", 0, 0.5, 0.2432]], "relaxed_in": "r²SCAN", "starting_structure": "a calculated one from the Alexandria database"}, "values": {"filled_shells": {"Rh 4d": {"electrons_per_atom": 8.4, "centre_eV": -2.8, "lower_mark_eV": -5.0, "upper_mark_eV": -1.2}, "Pt 5d": {"electrons_per_atom": 8.9, "centre_eV": -4.02, "lower_mark_eV": -6.1, "upper_mark_eV": -2.3}, "Ga 4s": {"electrons_per_atom": 1.1, "centre_eV": -6.85, "lower_mark_eV": -9.6, "upper_mark_eV": -2.3}, "Ga 4p": {"electrons_per_atom": 1.9, "centre_eV": -3.89, "lower_mark_eV": -8.3, "upper_mark_eV": -0.6}}, "states_at_the_fermi_level_per_eV_per_atom": 0.39, "mean_states_per_eV_per_atom_in_ranges_from_the_fermi_level": {"−1.5 to 0 eV": 0.4, "−0.3 to 0 eV": 0.43, "0 to 0.3 eV": 0.38, "0 to 1.5 eV": 0.36}, "shares_at_the_fermi_level_percent": {"Ga 4p": 55, "Rh 4d": 21, "Pt 5d": 10, "Ga 4s": 10, "the rest": 5}, "states_at_the_fermi_level_per_eV_per_atom_of_its_element": {"Rh 4d": 0.48, "Pt 5d": 0.22, "Ga 4s": 0.056, "Ga 4p": 0.32}}, "ground_state": {"method": "r²SCAN", "program": "our DFT code", "energy_above_hull_meV_per_atom": 52, "magnetic_order": "none"}, "notes_on_the_results": {"notes": ["Within 1.5 eV of the Fermi level the density of states, per eV and atom and averaged over about 0.1 eV, is highest (0.47) at −0.35 eV. Within 1.5 eV of the Fermi level it is lowest (0.27) at +1.40 eV."]}, "run_times": {"this_property": ["Our DFT code, r²SCAN single point with density of states (6 atoms, 486 k-points, 2,816-point k-mesh for the density of states): 28 s on 4 vCPUs (AMD EPYC)."]}}